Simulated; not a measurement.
{"formula": "AcCuIrO5", "space_group": "P-1", "property": "relaxed structure and formation energy", "method": {"name": "r²SCAN", "program": "Our DFT code, and our DFT code for spin–orbit coupling, in r²SCAN's locally collinear form", "known_error": "On oxides and halides in our tests, it missed measured formation enthalpies by 0.07 eV per atom and volumes by 1% on average."}, "notes": ["A learned potential took the relaxation's first steps, and DFT finished it. No distortion of lower symmetry was looked for, except any that an order of spins or orbitals brings, so the crystal may be unstable against one.", "The values with spin–orbit coupling rest on a further run, with no atom moved and the spins started along c. All the others leave it out. In our tests on six compounds, our DFT code and VASP differed by 0.01 eV per atom on average in the coupling's effect on the formation energy.", "The hull is built from a list of measured and predicted phases of these elements, in the same method. Most of those were relaxed by a learned potential and then loosely by DFT, which in a few left the potential's cell as it was.", "In our tests the cohesive energies of 22 transition metals missed by 0.4 eV per atom on average, and a compound carries its elements' errors in proportion.", "A label such as Ir1 counts that element's sites, in the structure's order.", "The formation energy is relative to fcc Cu, fcc Ac, fcc Ir and O₂ molecules.", "Our list of phases has no other structure of this formula, so none was compared.", "r²SCAN binds monovalent Cu in oxides too weakly against divalent Cu and the metal, by about 0.1 eV for each Cu atom in our test against measurement. So it makes Cu₂O unstable against CuO and Cu, though the real one is stable.", "Actinium has no stable isotope, so this crystal is radioactive.", "Its gap is called direct or indirect in the zone of the magnetic cell, which is twice as large as the crystal's primitive cell and folds its bands.", "The magnetic orders were compared without spin–orbit coupling, which is strong on Ir, and can change which is lowest.", "r²SCAN can choose the wrong magnetic order, or give one to a crystal that really has none."], "caution": "Some of these results are doubtful; see the notes after them.", "values": {"formation_energy_eV_per_atom": -1.762, "energy_above_hull_meV_per_atom": 17, "cohesive_energy_eV_per_atom": 5.36, "band_gap_eV": 0.31, "gap_is_direct": false, "least_direct_gap_eV": 0.32, "density_g_per_cm3": 9.25, "volume_Å3_per_atom": 12.62, "magnetic_order": "antiferromagnetic", "kind_of_order_is_decided_in_this_method": null, "net_moment_μB_per_formula_unit": 0.0, "formation_energy_with_spin_orbit_eV_per_atom": -1.773, "band_gap_with_spin_orbit_eV": 0.39, "dimensions_of_bonding": 3, "is_polar": false, "nearest_neighbours_Å": {"Cu–O": 1.84, "Ir–O": 1.91, "Ac–O": 2.54}, "neighbours": {"Cu": "6 O (4 at 1.84 to 2.09 and 2 at 2.74 to 2.76 Å), 2 Ir at 3.03 and 3.15 Å, 1 Cu at 3.10 Å and 2 Ac at 3.23 and 3.38 Å [1 more O at 3.23 Å]", "Ac": "11 O at 2.54 to 3.33 Å and 2 Cu at 3.23 and 3.38 Å [2 more O at 3.83 to 3.87 Å]", "Ir1 and Ir2": "6 O at 1.91 to 2.00 Å [IrO₆ octahedron, angles 78 to 102°]", "O1 and O5": "1 Cu at 1.88 to 1.89 Å, 1 Ir at 1.91 to 2.00 Å (Cu–O–Ir 103 to 112°) and 2 Ac (1 at 2.54 to 2.58 and 1 at 2.93 to 2.96 Å)", "O2": "2 Ir at 1.99 and 2.00 Å, 1 Cu at 2.09 Å and 1 Ac at 2.71 Å", "O3": "1 Ir at 1.94 Å, 3 Ac (1 at 2.58, 1 at 2.77 and 1 at 3.13 Å) and 1 Cu at 2.74 Å", "O4": "1 Cu at 1.84 Å, 1 Ir at 1.96 Å (Cu–O–Ir 142°) and 2 Ac at 2.63 and 2.72 Å"}, "shortest_distances_of_other_pairs_Å": {"Ac–Ir": 3.51, "Ir–Ir": 3.52}, "lowest_mixture_of_other_formulas": [{"formula": "AcCuO3", "space_group": "Pm-3m", "share_of_atoms": 0.625, "formation_energy_eV_per_atom": -2.277, "structure_is_from": "the Materials Project"}, {"formula": "IrO2", "space_group": "P4_2/mnm", "share_of_atoms": 0.375, "formation_energy_eV_per_atom": -0.949, "structure_is_from": "the Materials Project"}], "energy_above_that_mixture_meV_per_atom": 17}, "structure": {"cell": {"a": 5.35, "b": 5.89, "c": 7.047, "alpha": 98.02, "beta": 93.28, "gamma": 112.28}, "sites": [["Cu", "2i", 0.42, 0.8131, 0.3075], ["Ac", "2i", 0.3152, 0.6246, 0.7794], ["Ir", "1a", 0, 0, 0], ["Ir", "1b", 0, 0, 0.5], ["O", "2i", 0.0954, 0.7223, 0.4238], ["O", "2i", 0.1823, 0.0214, 0.7601], ["O", "2i", 0.219, 0.3528, 0.0777], ["O", "2i", 0.2953, 0.9096, 0.096], ["O", "2i", 0.3787, 0.2414, 0.4891]], "relaxed_in": "r²SCAN", "before_relaxation": {"source": "a calculated one from the Alexandria database", "space_group": "C2/c", "cell": {"a": 6.42, "b": 9.628, "c": 7.227, "beta": 107.66}, "sites": [["Cu", "4e", 0, 0.3165, 0.25], ["Ac", "4e", 0, 0.6547, 0.25], ["Ir", "4a", 0, 0, 0], ["O", "4e", 0, 0.9239, 0.25], ["O", "8f", 0.0951, 0.1905, 0.0875], ["O", "8f", 0.1879, 0.444, 0.4516]]}}, "notes_on_the_results": {"notes": ["The crystal's relaxation began in space group C2/c with 16 atoms in the primitive cell, and didn't keep that symmetry.", "Through its 6 O, Cu shares faces with 2 Ac, edges with 1 Cu, 3 Ac and 2 Ir, and corners with 1 Ac and 3 Ir. Through its 11 O, Ac shares faces with 2 Cu and 2 Ir, edges with 3 Cu, 5 Ac and 3 Ir, and corners with 1 Cu, 4 Ac and 1 Ir. Through its 6 O, Ir1 shares faces with 2 Ac, edges with 4 Ac, and corners with 6 Cu and 2 Ir (Ir–O–Ir 124°). Through its 6 O, Ir2 shares faces with 2 Ac, edges with 4 Cu and 2 Ac, and corners with 2 Ac and 2 Ir (Ir–O–Ir 124°).", "Spin–orbit coupling changes the gap by at most a third, and on average narrows the direct gaps by under a third of the least one, so the bands are taken not to be inverted by it.", "Without a U, the gap in r²SCAN of a compound with moments on an open d shell can be several times too narrow.", "The two runs' gaps are 0.39 eV with the coupling and 0.34 eV without it. The gap with the coupling is given as it stands, so its difference from the ground state's own gap includes the change of PAW data. The spins' common axis was held where it started, and another may be lower in energy.", "With spin–orbit coupling, Ir's spin density can point many ways within each atom, and r²SCAN has no unique form for that. The run with it takes the locally collinear form, which follows the spin's direction at each point. The gap and Ir's spin can depend strongly on that choice, and on the code. The projected form, which is our DFT code's default and takes only the spin along one axis, tends to give narrower gaps, and the multicollinear form wider ones. None is known to be the most accurate. We haven't tested this form's energies or densities of states against another code."]}, "run_times": {"relaxation_and_ground_state": ["The learned potential PET-MAD, first guess at the structure, which DFT may not use (16 atoms): 18 s on 4 vCPUs (Intel Xeon).", "Our DFT code, r²SCAN single point, 2 runs (16 atoms): 41 s (144 k-points, light settings) and 52 s (48 k-points, spin-polarised) on 4 vCPUs (Intel Xeon).", "Our DFT code, r²SCAN single point, 32 runs (spin-polarised): from 17 s (16 atoms, 144 k-points, light settings) to 7.8 min (32 atoms, 240 k-points) on 16 vCPUs, summing to 39 min.", "Our DFT code, r²SCAN relaxation, 10 runs (spin-polarised): from 72 s (16 atoms, 96 k-points, 2 steps) to 28 min (32 atoms, 240 k-points, 7 steps) on 16 vCPUs (Intel Xeon), summing to 2.2 h.", "Our DFT code, r²SCAN relaxation (32 atoms, 96 k-points, spin-polarised, 12 steps): 21 min on 32 vCPUs (Intel Xeon).", "Our DFT code, r²SCAN relaxation, with its SCF unconverged, 2 runs (spin-polarised): 2.5 min (16 atoms, 192 k-points) and 13 min (32 atoms, 96 k-points, 7 steps) on 16 vCPUs (Intel Xeon).", "Our DFT code, r²SCAN single point with band energies, 2 runs (32 atoms, 96 k-points, spin-polarised): 2.4 min (bands at 45 k-points) and 3.3 min (bands at 178 k-points) on 16 vCPUs (Intel Xeon).", "Our DFT code, r²SCAN single point with band energies (32 atoms, 32 k-points, bands at 11 k-points, spin-polarised): 36 s on 16 vCPUs (Intel Xeon).", "Our DFT code, r²SCAN+SOC single point with band energies (32 atoms, 32 k-points, bands at 11 k-points, with a search for the band edges over many further k-points): 3.3 min on 16 vCPUs (Intel Xeon).", "Together these used 63 vCPU-hours."]}}